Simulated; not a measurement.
{"formula": "Er4YAl15", "space_group": "R-3m", "property": "phonon-limited electrical resistivity", "method": {"name": "Harmonic phonons and their coupling to the electrons by linear response in r²SCAN, without spin–orbit coupling, and then the Boltzmann equation, whose result our own script scales to the converged plasma energy", "program": "our DFT code", "known_error": "In our tests it gave 0.35 to 1.6 times the measured resistivities of 37 compounds, and typically 0.85 times, but no crystal in those tests has 4f moments."}, "notes": ["The mesh of phonons stands for a supercell 12 Å wide. The electrons' smearing of 0.4 eV, with which the phonons were calculated, can hide a weak charge-density wave. For the sums over the Fermi surface, the phonons and their coupling were interpolated onto a much denser mesh.", "The resistivity that is given without an axis is the inverse of the conductivity's mean over directions, the mean free path is a mean too, and the plasma energy a root mean square.", "The 4f moments of Er, which would scatter the carriers too, are left out.", "In our tests on 20 superconductors, λ in r²SCAN was typically 1.5 times the value inferred from experiment.", "The remaining notes are on the crystal's structure and ground state.", "Er is calculated as trivalent, with its 4f electrons held in the core, so their moment and levels are left out. Its PAW file is pslibrary's, regenerated with an added f projector that was set by agreement with VASP."], "caution": "Some of these results are doubtful; see the notes after them.", "structure": {"cell": {"a": 6.048, "c": 35.625}, "sites": [["Er", "6c", 0, 0, 0.1311], ["Er", "6c", 0, 0, 0.4001], ["Y", "3a", 0, 0, 0], ["Al", "9e", 0.5, 0, 0], ["Al", "18h", 0.1492, 0.8508, 0.7332], ["Al", "18h", 0.1639, 0.8361, 0.1998]], "relaxed_in": "r²SCAN", "starting_structure": "a calculated one from the Materials Project"}, "values": {"resistivity_300K_microohm_cm": 18, "resistivity_by_axis_300K_microohm_cm": {"a": 20, "c": 16}, "resistivity_rise_300K_percent_per_K": 0.39, "resistivity_77K_microohm_cm": 2.2, "resistivity_of_8nm_wire_along_best_of_three_axes_300K_microohm_cm": 35, "current_weighted_mean_free_path_300K_nm": 13, "drude_lifetime_300K_fs": 16, "electronic_thermal_conductivity_by_wiedemann_franz_300K_W_per_m_K": 40, "plasma_energy_eV": 4.0, "plasma_energy_by_axis_eV": {"a": 3.9, "c": 4.3}, "root_mean_square_fermi_speed_1e6_m_per_s": 0.66, "states_of_both_spins_at_fermi_level_per_eV_per_atom": 0.26, "electron_phonon_coupling_lambda": 0.27, "transport_electron_phonon_coupling": 0.28, "phonon_energy_below_which_half_of_the_transport_coupling_lies_meV": 24, "phonon_energy_below_which_half_of_the_resistivity_at_77K_lies_meV": 15}, "ground_state": {"method": "r²SCAN", "program": "our DFT code", "energy_above_hull_meV_per_atom": 3, "magnetic_order_without_4f_moments": "none"}, "notes_on_the_results": {"notes": ["In μΩ cm, the resistivity is 1207 times the transport coupling, λ_tr, over the square of the plasma energy in eV, times 0.92 for how fully 300 K excites the phonons, and times 0.97 for the rest: the current favours the states that scatter least, and the bands change within kT of the Fermi level. The rise with temperature and the value at 77 K are by Ziman's formula, which at 77 K lay 10 to 80% above the full Boltzmann equation in our tests.", "The wire is a square one along c, the best of three directions at right angles, whose walls scatter every electron diffusely. Wires in other directions may differ: in our two tests on cubic metals, they gave up to 7% more in NiAl, and about twice as much in ReO₃.", "The mean free path isn't scaled to the converged plasma energy, and its convergence with the mesh for the Fermi surface wasn't checked. With an eighth of the points on the mesh for the Fermi surface, the resistivity comes out within 1%, and the wire's differs by under 1%. The full mesh's density of states is within 3% of the converged one. The phonons' own mesh wasn't refined. At q = (0, 0, 1.5) and q = (0.5, 0, 0.5) in the reciprocal axes of the cell that is given, where a distortion would double the primitive cell, the phonons are merely interpolated, so an instability there could be missed."]}, "run_times": {"this_property": ["Our DFT code, r²SCAN single point (20 atoms, 32 k-points): 13 s on 4 vCPUs (Intel Xeon).", "Our DFT code, r²SCAN single point (20 atoms, 256 k-points): 9 s on 16 vCPUs (Intel Xeon).", "Our DFT code, r²SCAN relaxation (20 atoms, 108 k-points, 3 steps): 7 s on 16 vCPUs (Intel Xeon).", "Our DFT code, r²SCAN DFPT electron–phonon coupling with its ground state, Boltzmann resistivity and Eliashberg equations (20 atoms, 108 k-points, 4-point q-mesh, 2,048-point fine k- and q-mesh): 1.7 h on 60 vCPUs (Intel Xeon).", "Together these used 104 vCPU-hours."]}}